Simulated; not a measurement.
{"formula": "CoAlTeO6", "space_group": "C2/c", "property": "magnetic ground state among collinear orders", "method": {"name": "r²SCAN+U (U = 2.3 eV on Co)", "program": "dft", "known_error": "On oxides and halides with a U in our tests, it told rightly whether a magnet has a net moment or is an antiferromagnet in 158 of 184, missed measured ordered moments by 0.3 μB on average, and gave an order to 10 of 11 that really have none. Its competing phases and elements may have used any of our builds. Put on one zero, their energies agreed within 0.13 meV per atom in nine of ten, but about one magnetic run in fifty ended in another state."}, "notes": ["The moments are spins alone, and a site's is that within a sphere whose radius is about 0.4 of its atom's shortest bond.", "A label such as O2 counts that element's sites, in the structure's order.", "The values with spin–orbit coupling rest on a further run, with no atom moved and the spins started along c. All the others leave it out.", "The crystal's structure is within 0.1 Å of space group P-31c.", "In our tests on oxides, the gap in r²SCAN with a U missed measured ones by 0.5 eV on average, and was about as often too wide as too narrow.", "With a U, an order of the d orbitals can distort a crystal far more than it really does."], "caution": "Some of these results are doubtful; see the notes after them.", "values": {"magnetic_order": "antiferromagnetic", "kind_of_order_is_decided_in_this_method": false, "net_moment_μB_per_formula_unit": 0.0, "site_moments_μB": {"Co": [3.08, -3.08], "O2": [0.09, -0.09], "O3": [0.08, -0.08], "O1": [0.1, -0.1]}, "with_spin_orbit": {"sizes_of_spin_moments_μB": {"Co": 3.08}}, "without_it_on_the_same_k_points": {"sizes_of_spin_moments_μB": {"Co": 3.08}}, "list_of_orders": [{"order": "the ground state's order (spins opposed in all of the Co–Co pairs at 4.35 Å, none at 4.90 Å and none at 4.93 Å)", "energy_meV_per_magnetic_atom": -23}, {"order": "spins opposed in none of the Co–Co pairs at 4.35 Å, all at 4.90 Å and half at 4.93 Å", "energy_meV_per_magnetic_atom": -13.3}, {"order": "spins opposed in none of the Co–Co pairs at 4.35 Å, none at 4.90 Å and all at 4.93 Å", "energy_meV_per_magnetic_atom": -12.3}, {"order": "spins opposed in half of the Co–Co pairs at 4.35 Å, none at 4.90 Å and none at 4.93 Å", "energy_meV_per_magnetic_atom": -11.8}, {"order": "parallel spins", "energy_meV_per_magnetic_atom": 0}]}, "structure": {"cell": {"a": 4.897, "b": 8.546, "c": 8.689, "beta": 90.13}, "sites": [["Co", "4a", 0, 0, 0], ["Al", "4e", 0, 0.334, 0.25], ["Te", "4e", 0, 0.667, 0.25], ["O", "8f", 0.1562, 0.4986, 0.3682], ["O", "8f", 0.169, 0.1739, 0.3688], ["O", "8f", 0.1768, 0.1721, 0.868]], "relaxed_in": "r²SCAN+U (U = 2.3 eV on Co)", "starting_structure": "a calculated one from the Alexandria database"}, "ground_state": {"method": "r²SCAN+U", "program": "dft", "energy_above_hull_meV_per_atom": 108}, "notes_on_the_results": {"notes": ["By their coarse meshes of k-points, the list's energies can be several meV off.", "The crystal's relaxation began in space group P-31c with 18 atoms in the primitive cell, and didn't keep that symmetry.", "Spins are opposed in all of the Co–Co pairs at 4.34 Å and in none at 4.90 Å. The spins form alternating (001) layers, 4.3 Å apart.", "This is the lowest state found from ten collinear starts. The list's distances and energies, per Co, are from rougher runs with fewer k-points, on the structure relaxed from parallel spins. With the two compared states relaxed and with the full k-points, this state lies 23 meV per Co below parallel spins. The list leaves out further states, from −9.9 up.", "The electrons with a U may settle in several states, and this is the lowest that a search found in this cell. The orbitals with a U have less symmetry than the starting structure, and the atoms were free to follow. A run that starts from free atoms' orbitals, with high parallel spins, ends instead in a metal. That lies 31 meV per atom above the lowest state that a search of the orbitals finds, with both on a starting guess that a learned potential had relaxed and DFT hadn't."]}}